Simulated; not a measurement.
{"formula": "CaYCu2", "space_group": "Fm-3m", "property": "Bader charges", "method": {"name": "r²SCAN, with Bader's analysis of the density", "program": "our DFT code", "known_error": "In our tests on over 100 crystals, our DFT code's and VASP's mean charges of an element differed by 0.01 e in the median, and by about 0.3 e at most, in perchlorates, where our DFT code's match a calculation with all the electrons."}, "notes": ["A Bader charge is not an oxidation state: in a salt it's usually smaller, and in an alloy it also counts how the atoms share the space.", "Our own script averages the atoms' charges, and gives any maximum of the density on a bond between two like atoms of a non-metal or metalloid to those atoms.", "Electrons between the atoms, as in an electride, count as an atom's unless the density has a maximum there."], "structure": {"cell": {"a": 6.955}, "sites": [["Ca", "4a", 0, 0, 0], ["Y", "4b", 0.5, 0.5, 0.5], ["Cu", "8c", 0.25, 0.25, 0.25]], "relaxed_in": "r²SCAN", "starting_structure": "a calculated one from the Alexandria database"}, "values": {"mean_charges_e": {"Ca": 1.27, "Y": 1.49, "Cu": -1.38}, "mean_basin_volumes_Å3": {"Ca": 13.8, "Y": 17.7, "Cu": 26.3}}, "ground_state": {"method": "r²SCAN", "program": "our DFT code", "energy_above_hull_meV_per_atom": 91, "magnetic_order": "none"}, "run_times": {"this_property": ["Our DFT code, r²SCAN single point with Bader charges (4 atoms, 14×14×14 k-mesh): 7 s on 4 vCPUs (Intel Xeon)."]}}